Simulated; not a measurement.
{"formula": "TaMoCo", "space_group": "Ima2", "property": "electric field gradients and quadrupole couplings", "method": {"name": "r²SCAN", "program": "dft", "known_error": "In our tests on 74 crystals, 83 quadrupole couplings of various elements lay typically 10% from the measured ones, and within 25% four times in five, though small ones can be far off."}, "notes": ["The gradients are for atoms at rest. Vzz is the tensor's principal value of largest size. A coupling is the size of eQVzz/h, for the isotope's tabulated quadrupole moment Q (Stone, IAEA, INDC(NDS)-0833, 2021).", "Spin–orbit coupling is left out, which can move the gradients at and beside Ta. In our tests it moved some heavy elements' by next to nothing, and Bi's in Bi₂Se₃ by over half.", "The remaining notes are on the crystal's structure and ground state.", "r²SCAN puts the magnetic metals Cr, Fe and Co too low in energy beside many of their compounds, so one that has been made can seem unstable, most of all where that element is among its competing phases."], "caution": "Some of these results are doubtful; see the notes after them.", "values": {"sites": {"Ta": {"Vzz_1e21_V_per_m2": -8.99, "asymmetry": 0.9, "isotope": "181Ta", "quadrupole_coupling_size_MHz": 689, "highest_NQR_line_MHz": 135}, "Mo": {"Vzz_1e21_V_per_m2": -2.02, "asymmetry": 0.72, "isotope": "95Mo", "quadrupole_coupling_size_MHz": 1.07, "highest_NQR_line_MHz": 0.298}, "Co": {"Vzz_1e21_V_per_m2": 1.49, "asymmetry": 0.36, "Vzz_axis": "along a (towards a neighbouring Co)", "isotope": "59Co", "quadrupole_coupling_size_MHz": 15.1, "highest_NQR_line_MHz": 3.2}}}, "structure": {"cell": {"a": 4.855, "b": 5.998, "c": 6.005}, "sites": [["Ta", "4b", 0.25, 0.1589, 0], ["Mo", "4b", 0.25, 0.6609, 0.1809], ["Co", "4a", 0, 0, 0.3419]], "relaxed_in": "r²SCAN", "starting_structure": "a calculated one from the Alexandria database"}, "ground_state": {"method": "r²SCAN", "program": "dft", "energy_above_hull_meV_per_atom": 108, "magnetic_order": "none"}, "notes_on_the_results": {"notes": ["By Löwdin's projections, Co's d orbitals hold 7.81 electrons, and dxy + dx²−y² − (dxz + dyz)/2 − dz² is +0.10, with z along the axis of Vzz. These counts move charge from anions to cations, so they compare only between sites with like neighbours, and to about 0.03 electron. A positive imbalance makes Vzz more positive, but uneven p orbitals, which aren't counted, often outweigh it.", "At Ta and Mo, a coarser mesh of k-points may change the gradient by up to a quarter, or by 0.04 × 10²¹ V/m² where it is small.", "Where the asymmetry is near 1, Vzz's sign and axis say little."]}, "run_times": {"this_property": ["r²SCAN single point with electric field gradients (6 atoms, 17×17×17 k-mesh): 28 s on 16 vCPUs (AMD EPYC).", "r²SCAN single point with electric field gradients (6 atoms, 13×13×13 k-mesh): 41 s on 4 vCPUs (AMD EPYC).", "r²SCAN single point (6 atoms, 10×10×10 k-mesh): 32 s on 4 vCPUs (AMD EPYC).", "Together these used 12 vCPU-minutes."]}}